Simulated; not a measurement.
{"formula": "Ag3PO4", "space_group": "P-43n", "property": "shifts of the vibrations at Γ with pressure", "method": {"name": "harmonic modes at Γ, from force constants by perturbation theory in r²SCAN, in cells with 2% less and more volume, with the shape and atoms relaxed", "program": "The DFT code, with our own scripts for the modes and their slopes", "known_error": "In our tests on 14 insulators without moments, half of 62 measured slopes, all under 10 cm⁻¹ per GPa, were met within 0.4, and nine in ten within 1.1."}, "notes": ["A Grüneisen parameter is −d ln ν/d ln V, and a slope is that times the frequency over the bulk modulus, both at zero pressure and 0 K.", "A line whose frequency is imaginary or zero is given no shift.", "Under 50 cm⁻¹ neither a Grüneisen parameter nor a slope counts as a value, since a small error in the forces can change them much.", "In our tests, two codes' Grüneisen parameters differed by up to 0.15 for lines above 170 cm⁻¹, and mostly by up to 0.4 for those from 90 to 150, and none under 90 was compared. For a line near 90 cm⁻¹ that pressure softens fast, they were −5.9 and −4.4.", "Polar modes are taken at their transverse frequencies.", "A negative frequency is an imaginary one.", "The remaining notes are on the crystal's structure and ground state.", "A real form can lie above another if it is made at high pressure or temperature. DFT can also misrank two forms, as r²SCAN puts rutile above anatase, and hcp Co above bcc.", "r²SCAN puts Cu's and Ag's filled d levels too high, so such a compound's gap is typically 0.8 to 1.5 eV too narrow, and can close."], "caution": "Some of these results are doubtful; see the notes after them.", "structure": {"cell": {"a": 6.019}, "sites": [["Ag", "6c", 0.25, 0.5, 0], ["P", "2a", 0, 0, 0], ["O", "8e", 0.1488, 0.1488, 0.1488]], "relaxed_in": "r²SCAN", "starting_structure": "a measured one from the Crystallography Open Database"}, "values": {"highest_mode_slope_cm-1_per_GPa": 5.4, "highest_mode_gruneisen_parameter": 0.51, "least_gruneisen_parameter_of_modes_from_50_cm-1": 0.25, "modes": [{"frequency_cm-1": -30, "symmetry": "T2", "allowed_in": "Raman and infrared", "gruneisen_parameter": null, "slope_cm-1_per_GPa": null, "kinetic_energy_and_motion": "Ag 85%"}, {"frequency_cm-1": 43, "symmetry": "T1", "allowed_in": "neither Raman nor infrared", "gruneisen_parameter": null, "slope_cm-1_per_GPa": null, "kinetic_energy_and_motion": "Ag 80%"}, {"frequency_cm-1": 69, "symmetry": "E", "allowed_in": "Raman", "gruneisen_parameter": 4.0, "slope_cm-1_per_GPa": 3.0, "kinetic_energy_and_motion": "Ag 100%"}, {"frequency_cm-1": 81, "symmetry": "T2", "allowed_in": "Raman and infrared", "gruneisen_parameter": 2.1, "slope_cm-1_per_GPa": 1.9, "kinetic_energy_and_motion": "Ag 71%, O 29%"}, {"frequency_cm-1": 87, "symmetry": "A2", "allowed_in": "neither Raman nor infrared", "gruneisen_parameter": 2.6, "slope_cm-1_per_GPa": 2.5, "kinetic_energy_and_motion": "Ag 100%"}, {"frequency_cm-1": 88, "symmetry": "T1", "allowed_in": "neither Raman nor infrared", "gruneisen_parameter": 2.2, "slope_cm-1_per_GPa": 2.1, "kinetic_energy_and_motion": "Ag 96%"}, {"frequency_cm-1": 129, "symmetry": "T2", "allowed_in": "Raman and infrared", "gruneisen_parameter": 3.5, "slope_cm-1_per_GPa": 4.8, "kinetic_energy_and_motion": "O 53%, Ag 42%; stretches Ag–O"}, {"frequency_cm-1": 196, "symmetry": "T2", "allowed_in": "Raman and infrared", "gruneisen_parameter": 2.99, "slope_cm-1_per_GPa": 6.3, "kinetic_energy_and_motion": "O 58%, Ag 25%, P 18%; stretches Ag–O"}, {"frequency_cm-1": 221, "symmetry": "T1", "allowed_in": "neither Raman nor infrared", "gruneisen_parameter": 2.68, "slope_cm-1_per_GPa": 6.4, "kinetic_energy_and_motion": "O 55%, P 29%, Ag 17%; shifts PO₄ groups"}, {"frequency_cm-1": 252, "symmetry": "T1", "allowed_in": "neither Raman nor infrared", "gruneisen_parameter": 2.31, "slope_cm-1_per_GPa": 6.3, "kinetic_energy_and_motion": "O 93%; turns PO₄ groups"}, {"frequency_cm-1": 398, "symmetry": "E", "allowed_in": "Raman", "gruneisen_parameter": 0.54, "slope_cm-1_per_GPa": 2.3, "kinetic_energy_and_motion": "O 100%; bends PO₄ groups"}, {"frequency_cm-1": 449, "symmetry": "E", "allowed_in": "Raman", "gruneisen_parameter": 0.77, "slope_cm-1_per_GPa": 3.7, "kinetic_energy_and_motion": "O 100%; bends PO₄ groups"}, {"frequency_cm-1": 535, "symmetry": "T2", "allowed_in": "Raman and infrared", "gruneisen_parameter": 0.25, "slope_cm-1_per_GPa": 1.4, "kinetic_energy_and_motion": "O 75%, P 25%; bends PO₄ groups"}, {"frequency_cm-1": 538, "symmetry": "T1", "allowed_in": "neither Raman nor infrared", "gruneisen_parameter": 0.27, "slope_cm-1_per_GPa": 1.6, "kinetic_energy_and_motion": "O 78%, P 22%; bends PO₄ groups"}, {"frequency_cm-1": 899, "symmetry": "A2", "allowed_in": "neither Raman nor infrared", "gruneisen_parameter": 0.41, "slope_cm-1_per_GPa": 3.9, "kinetic_energy_and_motion": "O 100%; stretches P–O symmetrically"}, {"frequency_cm-1": 906, "symmetry": "A1", "allowed_in": "Raman", "gruneisen_parameter": 0.44, "slope_cm-1_per_GPa": 4.3, "kinetic_energy_and_motion": "O 100%; stretches P–O symmetrically"}, {"frequency_cm-1": 950, "symmetry": "T2", "allowed_in": "Raman and infrared", "gruneisen_parameter": 0.53, "slope_cm-1_per_GPa": 5.4, "kinetic_energy_and_motion": "O 57%, P 43%; stretches P–O antisymmetrically"}, {"frequency_cm-1": 980, "symmetry": "T1", "allowed_in": "neither Raman nor infrared", "gruneisen_parameter": 0.51, "slope_cm-1_per_GPa": 5.4, "kinetic_energy_and_motion": "O 57%, P 43%; stretches P–O antisymmetrically"}], "bulk_modulus_GPa": 93}, "ground_state": {"method": "r²SCAN", "program": "dft", "energy_above_hull_meV_per_atom": 12, "magnetic_order": "none"}, "notes_on_the_results": {"notes": ["The lowest frequency is too near zero to tell whether the crystal would distort, since for such a vibration a real one under 60 cm⁻¹ can't be told from an imaginary one.", "Its harmonic spectrum, by frozen waves, has a mode of 30i cm⁻¹ at Γ, so the crystal may distort at 0 K, and all of this is for the undistorted structure.", "The remaining notes are on the crystal's structure and ground state.", "The crystal lies 12 meV per atom above another structure of this formula, one built by analogy with a form of Ag₃VO₄, in space group C2/c."]}, "run_times": {"this_property": ["r²SCAN relaxation in a fixed cell, 3 runs (16 atoms, 256 k-points): from 9 s (1 step) to 15 s (3 steps) on 16 vCPUs (AMD EPYC), summing to 36 s.", "r²SCAN DFPT Γ-point phonons with their ground state, 4 runs (16 atoms): from 71 s (256 k-points) to 4.2 min (686 k-points) on 16 vCPUs, summing to 11 min.", "Together these used 3.0 vCPU-hours."]}}